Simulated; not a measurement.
{"formula": "Tl2Mg(SO4)2·6H2O", "space_group": "P2_1/c", "property": "band gap", "method": {"name": "HSE06, without phonons or spin–orbit coupling, but for the values that name the coupling", "program": "dft", "known_error": "In our tests on 56 compounds of Tl, Pb or Bi, HSE06 without spin–orbit coupling missed the measured gap by 0.5 eV on average, and was usually too wide."}, "notes": ["HSE06's band edges were sought on its k-mesh, at points where the ground state's bands lie at or near their edges, and where its own levels pointed to a narrower gap. So a place that symmetry doesn't fix is usually taken from those bands, and is only rough.", "The change that spin–orbit coupling makes to the gap is from HSE06 made self-consistent with it.", "HSE06's band edges weren't searched for again with the coupling, so its gap with that may really be narrower.", "In our tests on 16 gaps under 4 eV, HSE06 with the coupling was 0.2 eV narrower than measured on average, and it can be 1 eV narrower in an ionic crystal.", "Coordinates of k are in the reciprocal axes of the conventional cell."], "caution": "The crystal's structure or ground state is in some doubt; see the notes after the results.", "structure": {"cell": {"a": 6.206, "b": 12.352, "c": 9.184, "beta": 105.94}, "sites": [["Tl", "4e", 0.3475, 0.1498, 0.6313], ["Mg", "2a", 0, 0, 0], ["H", "4e", 0.007, 0.6888, 0.6458], ["H", "4e", 0.0716, 0.5985, 0.7701], ["H", "4e", 0.0906, 0.1249, 0.2469], ["H", "4e", 0.3215, 0.0913, 0.2182], ["H", "4e", 0.3273, 0.6441, 0.5242], ["H", "4e", 0.3426, 0.5596, 0.4018], ["S", "4e", 0.2676, 0.6346, 0.0927], ["O", "4e", 0.021, 0.1129, 0.8336], ["O", "4e", 0.0544, 0.6738, 0.1189], ["O", "4e", 0.1637, 0.1076, 0.1682], ["O", "4e", 0.2219, 0.5695, 0.9525], ["O", "4e", 0.2968, 0.5681, 0.4949], ["O", "4e", 0.389, 0.5652, 0.222], ["O", "4e", 0.4126, 0.7283, 0.0831]], "relaxed_in": "r²SCAN", "starting_structure": "a calculated one from the Materials Project"}, "values": {"band_gap_eV": 6.11, "gap_type": "indirect, but nearly direct", "valence_top_at": "near k = (0.38, 0, 0)", "conduction_bottom_at": "zone-boundary point k = (0.5, 0, 0)", "least_direct_gap_eV": 6.13, "least_direct_gap_at": "zone-boundary point k = (0.5, 0, 0)", "band_gap_with_spin_orbit_eV": 5.8, "least_direct_gap_with_spin_orbit_eV": 5.83}, "ground_state": {"method": "r²SCAN", "program": "dft", "energy_above_hull_meV_per_atom": 0, "band_gap_eV": 5.17, "band_gap_with_spin_orbit_eV": 4.85, "magnetic_order": "none"}, "notes_on_the_results": {"notes": ["At their nearest, the two edges' k-points lie 0.13 Å⁻¹ apart.", "The remaining notes are on the crystal's structure and ground state.", "The ground state's band edges weren't searched for again with spin–orbit coupling, so its gap with that may be too wide."]}, "run_times": {"this_property": ["HSE06 single point with band energies (62 atoms, 12 k-points, bands at 8 k-points): 37 s on 32 vCPUs (AMD EPYC).", "HSE06 single point with band energies (62 atoms, 6 k-points, bands at 2 k-points): 23 s on 16 vCPUs (AMD EPYC).", "HSE06+SOC single point with band energies (62 atoms, 6 k-points, bands at 2 k-points): 91 s on 32 vCPUs (AMD EPYC).", "Together these used 74 vCPU-minutes."]}}